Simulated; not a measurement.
{"film": "CoSi2", "face": "CoSi₂(111)", "precursor": "Co(Me-amd)2", "co_reactants": ["SiH2Cl2"], "abbreviations": {"HMe-amd": "N,N'-dimethylacetamidine, C4H10N2", "Me-amd": "N,N'-dimethylacetamidinate, C4H9N2"}, "about": "A calculated cycle of thermal atomic layer deposition (ALD), in growth on one face of the film itself, so it says nothing of nucleation on another material. Its values are calculated, and use a measurement only where they say so. The precursor and the process may never have been tried, and volatility wasn't calculated. * marks an adsorbed species, (g) a gas and (s) a solid. Formulas show which atoms are joined, and no multiple bonds.", "caveat": "In rev-vdW-DF2's tests of this slab with Cl, CO and an adatom, a finer k-mesh than the energies' moved an energy of adsorption by up to 0.02 eV (1.6%), a wider cell (where the site was the same) by 0.01 eV (1.2%), and more held layers by 0.09 eV (7.5%), where the percentages are of those energies' mean size.", "series": ["Thermal ALD on CoSi₂(111) with SiH2Cl2, in which the metal's precursor changes", "Thermal ALD on CoSi₂(111) from Co(Me-amd)2, in which the co-reactant changes", "Thermal ALD from Co(Me-amd)2 and SiH2Cl2, in which the film or its face changes"], "conditions": "Co(Me-amd)2 at 10 Pa for 2 s, then SiH2Cl2 at 100 Pa for 10 s, each followed by 5 s in vacuum.", "method": {"slab": "The slab was cut from the crystal at rev-vdW-DF2's lattice (a = 5.349 Å), and is 10.7 Å thick, with its lowest 50% of atoms held and Si outermost. In rev-vdW-DF2 it had the lowest surface energy of 18 endings of 9 low-index faces that aren't polar, each in its smallest cell, at chemical potentials midway between those of the film's equilibria with its two neighbouring solids.", "dft": "Plane-wave PAW DFT in our DFT code. Each adsorbed fragment and each step was calculated alone on a slab about 11 to 14 Å wide. Learned potentials proposed poses and paths, and rev-vdW-DF2 gave the structures and the adsorbates' harmonic vibrations. r²SCAN+rVV10, optB88-vdW and RPBE are single points on those. optB88-vdW is close kin to rev-vdW-DF2, so their agreement shows little. RPBE has no dispersion, and can leave a molecule unbound on those structures, which acts as a false barrier to its landing, so its kinetics means little for bulky precursors.", "network": "The steps were listed by rule: the loss of each ligand, the scissions of small fragments, chosen transfers of H and of ligands, and the ways to volatile products. A step outside that list may be faster. A metal complex or silane that any of our cycles doses is taken only in the pose in which it lands, even where a step makes it on the face. Some have a form that is lower by 0.2 to about 2 eV, so such a step can be far too slow. A larger ligand breaks down only by the one or two routes that a rough search with the learned potential PET-MAD found easiest, and takes H in one order. That choice matters: for one Ru precursor, adding other cycles' carbon fragments cut the growth 7 to 600 times, and the precursor's own deposition thousands of times.", "rates": "Harmonic transition-state theory, on the adsorbates' own modes less a saddle's lowest, with those under 50 cm⁻¹ raised to that, and ideal gases with their full entropy. There's no tunnelling, and equivalent paths count once. Diffusion and a molecule's landing in its adsorbed state are assumed to have no barrier. An atom joins or leaves a solid, with no barrier, as a bare adatom. On a flat face a lone one usually lies well above the solid, so the last ligand may leave more easily at a real step or island. A metal atom can also do so with one of the face's O, as at a kink, and in a further run with one halogen. Either can give etching, which may or may not be real. Where DFT's layers of a compound film's own elements, or of Al or Zn, gather into islands, atoms also pass straight between those and the solids, which can speed etching as well as growth, though a step's values are a lone adatom's. Other atoms first have to leave theirs.", "simulation": "Our own mean-field rate equations, with 15 sites a nm² and nothing fitted to measurements, ran from the clean face for up to 100 cycles. Residues can go on building up for thousands, so even a growth that isn't marked as still changing may later fall, or stop. By-products never return, one with a metal, Si or B but no C or H leaves no faster than its vapour pressure in that functional allows (where it isn't also a reactant, and the calculated solids and 100 Pa of O2 can make it up; RPBE's is often many powers of ten above the others', and can give false etching), and the face keeps its structure. In a cycle, residues stay on top and block the face, and a solid that their chemical potentials favour is only noted. The precursor was also run by itself, on the steps that all its cycles on this face share, and once more with its metal's carbides, nitrides, oxides and phosphides free to grow and one atomic layer of the film within reach. Any carbon of its own can also become graphite, with no barrier, in a third such run, and in no other. In those three its own O, and its N except on a nitride, are crowded as its other fragments are. No other solid has a surface of its own, so the model can miss the growth of an oxide that ends a real window. The cycles ended sooner only where they repeated exactly, or were very slow to integrate. Any others are marked as still changing if their deposit varied by over 5% plus 0.005 atoms a nm² in the last 30, unless they swing. A swing's mean can depend on the time steps. The metal and each calculated compound of the film's two elements can grow, with no barrier to nucleation or to mixing, though a bare metal atom reaches a compound only through its pure solid, and one atomic layer of the earlier film can react in each cycle, or in the whole of a reactant's run by itself. Many windows rest on that depth. Si or B that nothing takes up stays adsorbed, so its dose limits itself by assumption. Bare foreign adatoms that are under 1e-20 a site name no solid, unless the face also holds islands of them, or bare carbon chains.", "crowding": "A fragment's binding weakens as in DFT's layers of it, or of one with the same two or more atoms other than H, and steeply beyond the densest, which a small cell can make too sharp for a large ligand. Any other, and NH3, is raised by the layer's spreading pressure times its van der Waals footprint, and if it's volatile by at most its binding. Any attraction in DFT's layers is left out, unless single atoms gather into islands. A gas with a calculated vapour pressure counts as volatile above 1e-4 Pa, a sharp switch that can itself start or stop the growth. Only this cycle's own layers lend their curves, so another cycle on this face may crowd the same fragment differently. A molecule that may lie on top of the layer takes almost no room, so one that evaporates slowly can pile up past a layer. A metal complex's saddle is raised as its reactants are, and any other by the mean of its two sides. There are no hydrogen bonds between unlike species, so NH3 and H2O are hindered too much. In 5678 of our rev-vdW-DF2 calculations of a fragment or a saddle in a layer of another, made after this rule was chosen, the mean rise was 0.52 eV, and 0.80 eV by this rule, whose mean error was 0.50 eV (77% of the rises' mean size). 40% of those layers were of O, CO, Cl or F, and 75% on pure metals. A full layer can jam, since a step's products need their whole size in it, which can give a false lack of growth. Growth can be very sensitive to those sizes: making one residue 7% smaller cut one cycle's a hundredfold, and giving fragments that differ only in H their own sizes, in place of one, moved some onsets by over 200 K, in several functionals alike. The model also assumes that H crowds only H, that bare metal atoms crowd only each other, that a co-reactant's own O, N, halogen, Si, B, Al or Zn species crowd only each other (but for O beside a halide or oxide precursor), and that all the rest crowd each other. In DFT's layers those groups do crowd each other. The assumption stands in for a real layer's defects and for reactions on top of it, so the groups' amounts can add up to more than a real face holds. One further run has a single group. Where a layer was calculated in two cells, and its lone fragment binds more strongly in the wider one than in the narrower, that gain counts as part of the crowding here, also for the fragments that take its curve, and so isn't in the printed steps."}, "checks_against_measurements": ["This model missed our pass mark against published processes (70% of each outcome right, and temperatures within 50 K, better than guessing their median and 75% in order). So did an earlier version, whose cases guided its changes. It ran at its own doses, on flat faces, and is fitted to no case, but wasn't built blind to any. Growth counted, self-limited or not, at any temperature that the paper tried, unless one foreign solid stayed favoured. The figures are rev-vdW-DF2's. Its new cases are too few for a pass. Of 6 processes that grew the metal, it grew it in 3, but all of those are just old cases with one more dose. In 6 that grew an oxide or a nitride, it grew no metal, but nothing else either. For 7 precursors, its temperatures of decomposition were a mean 219 K from the published ones (42% of the absolute temperature; +162 K with its sign), or 120 K (23%; +40 K) if their carbon can become graphite, against 85 K for guessing their median. Many of the published ones are only upper bounds, and one is disputed. On the old cases, which are no test of the changes, it grew the metal in 19 of the 24 that did (RPBE in 4, and rev-vdW-DF2 in 2 if every adsorbate crowds every other), and wrongly in 3 of the 11 that didn't. It was off by 78 K (16%; +58 K) in 18 lowest reported temperatures of growth, against 47 K for guessing, and by 267 K (50%; +255 K) in 8 of decomposition, or 126 K (24%; +37 K) with graphite, against 86 K. Temperatures outside 50 to 650 °C count as those ends, and without graphite 9 of the 15 precursors didn't decompose below 650 °C. Most of the processes that grew the metal burn the ligands of Ru, Rh or Ir, and none confirms the model's growth from a chloride, or of a silicide or an aluminide.", "Against the tabulated enthalpies of 26 whole reactions of 12 precursors (halides, carbonyls and RuO₄), for each molecule of precursor, the mean absolute error was 1.57 eV (47% of the mean size) in rev-vdW-DF2, 1.59 (47%) in r²SCAN+rVV10, 1.94 (57%) in optB88-vdW and 1.76 (52%) in RPBE. Every one was too far uphill in every method, so the methods' spread doesn't show this error. VASP repeated three of them in all but RPBE, and was a further 0.05 to 0.36 eV uphill (2% to 13% of the error). In rev-vdW-DF2, 93 differences between them of over 0.3 eV (5.1 on average) were 15% off, and 95% had the right sign. So rev-vdW-DF2 missed our pass mark (0.5 eV and 15%). For 3 that burn two precursors' ligands, the mean absolute error was 5.53 eV (8.9% of the mean size) in rev-vdW-DF2, 4.46 (7.1%) in r²SCAN+rVV10, 5.67 (9.1%) in optB88-vdW and 4.88 (7.8%) in RPBE. So rev-vdW-DF2 missed our pass mark (the same).", "Against 15 barriers of small molecules on Ru, Rh, Ir and NiAl, derived from measurements (three are those of functionals that match molecular beams, one of them RPBE), the mean absolute error was 0.41 eV (46% of the mean size) in rev-vdW-DF2, 0.50 (55%) in r²SCAN+rVV10, 0.35 (39%) in optB88-vdW and 0.16 (18%) in RPBE. On average rev-vdW-DF2 put the 7 from the gas 0.56 eV (77%) too low, the 5 splittings on the surface 0.29 eV (31%) too low and the 3 recombinations 0.28 eV (22%) too high. In rev-vdW-DF2, 29 differences between them of over 0.2 eV (0.87 on average) were 58% off, and 86% had the right sign. So rev-vdW-DF2 missed our pass mark (0.2 eV and 25%, with differences under 50% off and 85% right in sign). RPBE met it. Trends between faces are barely tested. No measured case had a halogen, a precursor or a large ligand, or was on Mo or a silicide.", "Against 9 binding energies of H, O and small molecules on Ru, Rh and Ir, derived from measurements, the mean absolute error was 0.33 eV (29% of the mean size) in rev-vdW-DF2, 0.49 (43%) in r²SCAN+rVV10, 0.33 (29%) in optB88-vdW and 0.29 (25%) in RPBE. In rev-vdW-DF2, all of them were too strong. RPBE's error is mostly that of NH₃ and two alkanes, which it binds too weakly or not at all. In rev-vdW-DF2, 7 differences between them of over 0.2 eV (0.61 on average) were 25% off, and 100% had the right sign. So rev-vdW-DF2 missed our pass mark (0.2 eV and 25%, with differences under 50% off and 85% right in sign). Trends between faces are barely tested. No measured case had a halogen, a precursor or a large ligand, or was on Mo or a compound."], "this_network": {"fragments": 74, "steps": {"with a saddle": 107, "with no saddle on their lowest proposed path": 4, "with an estimated top": 3, "dropped, since a fragment of theirs falls apart by itself": 1}, "layers": 18}, "how_steps_are_given": "Each functional's list is the reaction energy and the barrier (electronic, in eV), and log10 of the rate constant per second at 200, 300 and 400 °C. All are for the bare face, and count from reactants that lie apart, so crowding changes them. A rate is the constant times each reactant's coverage, and a landing's is for one site at its dose's pressure. The bonds and the prefactor are rev-vdW-DF2's, and the prefactor goes with the electronic barrier at 300 °C. The lists of fastest steps rank only scissions, chosen transfers and desorption, and not additions or most other reverse steps, which may be faster.", "cycle": {"simulation": "rev-vdW-DF2's at 250 °C", "outcome": "self-limited growth, off the film's composition, with solid C favoured", "its last cycle's balance for each Co atom, to two figures, without traces but with side reactions, which an endless supply of gas can make huge": "Co(Me-amd)2(g) + 0.56 SiH2Cl2(g) → 0.44 Co2Si(s) + 0.11 CoSi(s) + 0.17 HMe-amd(g) + 0.61 CH3NCNCH3(g) + 1.5 C2H4(g) + 2.5 HCN(g) + 2.1 H2(g) + 1.1 HCl(g)", "route": "One closed route along that cycle's net flows, for one unit of Co2Si. Others run beside it, so its net reaction needn't be the balance.", "net": {"reaction": "2 Co(Me-amd)2(g) + SiH2Cl2(g) → Co2Si(s) + 2 HMe-amd(g) + 2 CH3NCNCH3(g) + C2H4(g) + 2 HCl(g)", "electronic energy, and free energy at 200, 300 and 400 °C with each gas at 1 bar, in eV": {"rev-vdW-DF2": [0.85, -1.98, -2.54, -3.09], "r²SCAN+rVV10": [1.65, -1.18, -1.74, -2.29], "optB88-vdW": [1.33, -1.51, -2.06, -2.61], "RPBE": [0.22, -2.61, -3.17, -3.72]}, "agreement": "The functionals agree on the sign at 300 °C, where they differ by up to 1.43 eV, or 60% of its mean size.", "by_other_methods": {"about": "Enthalpy at 298 K, partly from measurement. The gases and the solid's free atoms are in each method, in Gaussians, with rev-vdW-DF2's vibrations. The atoms condense by their elements' measured enthalpies of sublimation (CRC Handbook, 2000), and a compound forms from its elements in rev-vdW-DF2. It has no spin–orbit coupling, whose lowering of a heavy atom would put deposition further downhill. No rate or simulation uses it. Against the tabulated enthalpies of 12 reductions of gaseous halides and oxides by H₂, the mean absolute error was 0.46 eV (20% of the mean size) in ωB97M-V, 0.55 (23%) in ωB97M(2) and 0.35 (15%) in CCSD(T). So ωB97M-V missed our pass mark (0.5 eV and 15%). On the 26 reactions by which the slabs' methods were checked, the mean absolute error was 0.72 eV (21% of the mean size) in ωB97M-V, 0.85 (25%) in ωB97M(2) and 0.32 (9.4%) in CCSD(T). On the 3 that burn ligands, the mean absolute error was 1.68 eV (2.7% of the mean size) in ωB97M-V, 1.68 (2.7%) in ωB97M(2) and 0.32 (2.1%) in CCSD(T) (on the 1 that gave a value). No scored case had Rh or Ir. The double hybrid ωB97M(2) can break down on Ni and Co complexes: it gives 4.0 eV for Ni(CO)4 → Ni + 4 CO, over twice CCSD(T)'s 1.9. No scored case had Co.", "enthalpy_at_25_°C_eV": {"ωB97M-V": 1.09, "ωB97M(2)": 1.52}}}, "doses": [{"dose": "Co(Me-amd)2", "sum": "2 Co(Me-amd)2(g) → 2 Co* + 2 HMe-amd(g) + 2 CH3NCNCH3(g) + C2H4(g)", "steps": [{"step": "Co(Me-amd)2(g) → Co(Me-amd)2*", "times": "2", "rev-vdW-DF2": [-4.1, 0.0, 3.7, 3.7, 3.7], "r²SCAN+rVV10": [-4.21, 0.0, 3.7, 3.7, 3.7], "optB88-vdW": [-4.09, 0.0, 3.7, 3.7, 3.7], "RPBE": [-1.79, 0.0, 3.7, 3.7, 3.7]}, {"step": "Co(Me-amd)2* → Co(Me-amd)* + Me-amd*", "times": "2", "note": "Its lowest proposed path had no saddle. Any further barrier is the height of a pose on that path over the lowest one.", "rev-vdW-DF2": [-1.07, 0.06, 11.2, 11.4, 11.4], "r²SCAN+rVV10": [-1.19, 0.0, 12.0, 11.9, 11.9], "optB88-vdW": [-1.01, 0.1, 10.8, 11.0, 11.1], "RPBE": [-1.37, 0.08, 11.0, 11.2, 11.3], "log10_prefactor": 11.9}, {"step": "Me-amd* → CH3NC(CH2)NCH3* + H*", "times": "2", "rev-vdW-DF2": [0.24, 0.87, 4.7, 6.0, 6.9], "r²SCAN+rVV10": [0.18, 0.85, 4.9, 6.2, 7.1], "optB88-vdW": [0.26, 0.95, 3.8, 5.3, 6.3], "RPBE": [0.51, 1.18, 1.4, 3.2, 4.6], "bonds_at_the_saddle": "C–H 1.53 Å", "log10_prefactor": 13.6}, {"step": "Co(Me-amd)* + H* → Co* + HMe-amd*", "times": "2", "note": "Its top isn't a converged saddle, but is held where a learned potential's was.", "rev-vdW-DF2": [0.67, 1.03, 0.8, 2.9, 4.4], "r²SCAN+rVV10": [0.51, 0.99, 1.2, 3.2, 4.7], "optB88-vdW": [0.69, 1.04, 0.6, 2.8, 4.3], "RPBE": [0.59, 0.97, 1.4, 3.4, 4.8], "log10_prefactor": 12.0}, {"step": "HMe-amd* → HMe-amd(g)", "times": "2", "rev-vdW-DF2": [1.53, 1.53, 2.5, 5.2, 7.0], "r²SCAN+rVV10": [1.74, 1.74, 0.3, 3.4, 5.5], "optB88-vdW": [1.56, 1.56, 2.2, 4.9, 6.8], "RPBE": [0.54, 0.54, 13.0, 13.1, 13.1], "log10_prefactor": 18.7}, {"step": "CH3NC(CH2)NCH3* → CH3NCNCH3* + CH2*", "times": "2", "note": "Its lowest proposed path had no saddle. Any further barrier is the height of a pose on that path over the lowest one.", "rev-vdW-DF2": [0.06, 2.3, 4.5, 6.0], "r²SCAN+rVV10": [-0.07, 1.15, 2.9, 5.0, 6.4], "optB88-vdW": [0.13, 1.22, 2.2, 4.4, 5.9], "RPBE": [-0.19, 0.99, 4.6, 6.3, 7.6], "log10_prefactor": 15.1}, {"step": "CH3NCNCH3* → CH3NCNCH3(g)", "times": "2", "rev-vdW-DF2": [2.44, 2.44, -6.4, -2.0, 1.0], "r²SCAN+rVV10": [2.82, 2.82, -10.4, -5.4, -1.8], "optB88-vdW": [2.39, 2.39, -5.9, -1.6, 1.4], "RPBE": [1.29, 1.29, 5.8, 8.1, 9.6], "log10_prefactor": 19.4}, {"step": "2 CH2* → C2H4*", "rev-vdW-DF2": [0.01, 0.72, 4.9, 6.3, 7.2], "r²SCAN+rVV10": [0.01, 0.73, 4.8, 6.1, 7.1], "optB88-vdW": [0.08, 0.73, 4.7, 6.1, 7.1], "RPBE": [-0.03, 0.72, 4.8, 6.2, 7.2], "bonds_at_the_saddle": "C–C 2.18 Å", "log10_prefactor": 12.5}, {"step": "C2H4* → C2H4(g)", "rev-vdW-DF2": [0.76, 0.76, 9.4, 10.7, 11.6], "r²SCAN+rVV10": [1.09, 1.09, 5.9, 7.8, 9.1], "optB88-vdW": [0.63, 0.63, 10.8, 11.9, 12.6], "RPBE": [0.1, 0.1, 13.0, 13.1, 13.1], "log10_prefactor": 17.4}]}, {"dose": "SiH2Cl2", "sum": "2 Co* + SiH2Cl2(g) → Co2Si(s) + 2 HCl(g)", "steps": [{"step": "SiH2Cl2(g) → SiH2Cl2*", "rev-vdW-DF2": [-0.35, 0.0, 4.9, 4.9, 4.7], "r²SCAN+rVV10": [-0.36, 0.0, 4.9, 4.9, 4.8], "optB88-vdW": [-0.44, 0.0, 4.9, 4.9, 4.8], "RPBE": [0.18, 0.18, -0.3, 0.2, 0.7]}, {"step": "SiH2Cl2* → SiHCl2* + H*", "rev-vdW-DF2": [-1.04, 0.35, 8.9, 9.4, 9.9], "r²SCAN+rVV10": [-1.28, 0.26, 9.8, 10.2, 10.5], "optB88-vdW": [-0.88, 0.4, 8.2, 8.9, 9.4], "RPBE": [-0.76, 0.36, 8.7, 9.3, 9.7], "bonds_at_the_saddle": "Si–H 1.52 Å", "log10_prefactor": 12.5}, {"step": "SiHCl2* → SiCl2* + H*", "rev-vdW-DF2": [-0.17, 0.35, 9.0, 9.6, 10.1], "r²SCAN+rVV10": [-0.36, 0.23, 10.3, 10.7, 10.9], "optB88-vdW": [-0.09, 0.4, 8.5, 9.2, 9.7], "RPBE": [-0.21, 0.33, 9.2, 9.8, 10.2], "bonds_at_the_saddle": "Si–H 2.43 Å", "log10_prefactor": 12.7}, {"step": "SiCl2* → SiCl* + Cl*", "rev-vdW-DF2": [0.04, 0.71, 5.3, 6.7, 7.6], "r²SCAN+rVV10": [-0.22, 0.8, 4.4, 5.9, 6.9], "optB88-vdW": [0.2, 0.73, 5.2, 6.5, 7.5], "RPBE": [-0.05, 0.77, 4.8, 6.2, 7.2], "bonds_at_the_saddle": "Si–Cl 2.74 Å", "log10_prefactor": 12.9}, {"step": "SiCl* → Cl* + Si*", "rev-vdW-DF2": [0.26, 0.64, 6.3, 7.5, 8.3], "r²SCAN+rVV10": [0.38, 0.96, 2.9, 4.7, 6.0], "optB88-vdW": [0.25, 0.52, 7.6, 8.6, 9.2], "RPBE": [0.49, 0.93, 3.3, 5.0, 6.2], "bonds_at_the_saddle": "Si–Cl 3.12 Å", "log10_prefactor": 13.2}, {"step": "Cl* + H* → HCl*", "times": "2", "rev-vdW-DF2": [1.07, 1.29, 0.7, 3.0, 4.7], "r²SCAN+rVV10": [1.38, 1.6, -2.5, 0.3, 2.4], "optB88-vdW": [1.01, 1.28, 0.9, 3.1, 4.8], "RPBE": [0.81, 1.18, 1.9, 4.0, 5.5], "bonds_at_the_saddle": "Cl–H 1.49 Å", "log10_prefactor": 14.4}, {"step": "HCl* → HCl(g)", "times": "2", "rev-vdW-DF2": [0.22, 0.22, 12.0, 12.2, 12.4], "r²SCAN+rVV10": [0.22, 0.22, 12.0, 12.3, 12.4], "optB88-vdW": [0.25, 0.25, 11.6, 12.0, 12.2], "RPBE": [0.0, 0.0, 13.0, 13.1, 13.1], "log10_prefactor": 14.2}, {"step": "Co* → Co(s)", "times": "2", "reaction_energy_eV": {"rev-vdW-DF2": 0.24, "r²SCAN+rVV10": 0.29, "optB88-vdW": 0.21, "RPBE": 0.38}}, {"step": "1/2 Co(s) + Si* → 1/2 CoSi2(s)", "reaction_energy_eV": {"rev-vdW-DF2": -0.63, "r²SCAN+rVV10": -0.51, "optB88-vdW": -0.66, "RPBE": -0.47}}, {"step": "2/3 CoSi2(s) → 1/3 Co2Si(s) + Si*", "times": "3/4", "reaction_energy_eV": {"rev-vdW-DF2": 0.41, "r²SCAN+rVV10": 0.37, "optB88-vdW": 0.47, "RPBE": 0.28}}, {"step": "Co(s) + Si* → CoSi(s)", "times": "3/2", "reaction_energy_eV": {"rev-vdW-DF2": -1.12, "r²SCAN+rVV10": -0.89, "optB88-vdW": -1.07, "RPBE": -0.95}}, {"step": "2 CoSi(s) → Co2Si(s) + Si*", "times": "3/4", "reaction_energy_eV": {"rev-vdW-DF2": 0.98, "r²SCAN+rVV10": 0.86, "optB88-vdW": 0.92, "RPBE": 0.86}}]}]}, "competing_reactions": {"fastest_steps_of_each_reactant_and_ligand": {"Co(Me-amd)2*": [{"step": "Co(Me-amd)2* → Co(Me-amd)* + Me-amd*", "values": "as above"}, {"step": "Co(Me-amd)2* → Co(CH3NC(CH2)NCH3)(Me-amd)* + H*", "rev-vdW-DF2": [-0.29, 0.68, 6.9, 7.9, 8.5], "r²SCAN+rVV10": [-0.48, 0.56, 8.1, 8.9, 9.4], "optB88-vdW": [-0.22, 0.81, 5.5, 6.7, 7.5], "RPBE": [0.05, 1.05, 2.9, 4.6, 5.7], "bonds_at_the_saddle": "C–H 1.46 Å", "log10_prefactor": 13.8}, {"step": "Co(Me-amd)2* + H* → Co(Me-amd)* + HMe-amd*", "rev-vdW-DF2": [-0.71, 0.78, 5.5, 6.8, 7.8], "r²SCAN+rVV10": [-0.61, 0.87, 4.5, 6.1, 7.1], "optB88-vdW": [-0.7, 0.83, 5.0, 6.4, 7.5], "RPBE": [-1.32, 0.77, 5.6, 6.9, 7.9], "bonds_at_the_saddle": "Co–N 2.16 Å, N–H 1.38 Å", "log10_prefactor": 13.7}, {"step": "Co(Me-amd)2* → Co(Me-amd)2(g)", "rev-vdW-DF2": [4.1, 4.1, -19.4, -12.0, -6.9], "r²SCAN+rVV10": [4.21, 4.21, -20.6, -13.0, -7.7], "optB88-vdW": [4.09, 4.09, -19.3, -11.9, -6.8], "RPBE": [1.79, 1.79, 5.2, 8.3, 10.4], "log10_prefactor": 24.0}], "SiH2Cl2*": [{"step": "SiH2Cl2* → SiH2Cl2(g)", "rev-vdW-DF2": [0.35, 0.35, 12.5, 13.0, 13.1], "r²SCAN+rVV10": [0.36, 0.36, 12.4, 12.9, 13.1], "optB88-vdW": [0.44, 0.44, 11.6, 12.2, 12.6], "RPBE": [-0.18, 0.0, 13.0, 13.1, 13.1], "log10_prefactor": 16.1}, {"step": "SiH2Cl2* → SiHCl2* + H*", "values": "as above"}, {"step": "SiH2Cl2* → SiH2Cl* + Cl*", "rev-vdW-DF2": [-0.74, 0.79, 3.9, 5.3, 6.3], "r²SCAN+rVV10": [-0.97, 0.86, 3.2, 4.7, 5.8], "optB88-vdW": [-0.59, 0.88, 3.0, 4.5, 5.6], "RPBE": [-0.4, 1.01, 1.5, 3.3, 4.6], "bonds_at_the_saddle": "Si–Cl 2.27 Å", "log10_prefactor": 12.2}], "Me-amd*": [{"step": "Me-amd* → CH3NC(CH2)NCH3* + H*", "values": "as above"}]}, "the_precursor_alone": {"about": "One dose and purge of the precursor on the clean face at 400 °C, in rev-vdW-DF2's simulation.", "gases_given_off_less_taken_up_per_nm2": {"CH3NCNCH3(g)": 110, "Co(Me-amd)2(g)": -100, "HMe-amd(g)": 90, "C2H4(g)": 56, "H2(g)": 14, "HCN(g)": 6.9, "CH3(g)": 0.45}, "left_on_each_nm2": {"Co*": 3.6}, "one_of_its_routes": "Co(Me-amd)2(g) → Co(s) + HMe-amd(g) + CH3NCNCH3(g) + 1/2 C2H4(g)", "steps": [{"step": "Co(Me-amd)2(g) → Co(Me-amd)2*", "values": "as above"}, {"step": "Co(Me-amd)2* → Co(Me-amd)* + Me-amd*", "values": "as above"}, {"step": "Me-amd* → CH3NC(CH2)NCH3* + H*", "values": "as above"}, {"step": "Co(Me-amd)* + H* → Co* + HMe-amd*", "values": "as above"}, {"step": "HMe-amd* → HMe-amd(g)", "values": "as above"}, {"step": "CH3NC(CH2)NCH3* → CH3NCNCH3* + CH2*", "values": "as above"}, {"step": "CH3NCNCH3* → CH3NCNCH3(g)", "values": "as above"}, {"step": "2 CH2* → C2H4*", "times": "1/2", "values": "as above"}, {"step": "C2H4* → C2H4(g)", "times": "1/2", "values": "as above"}, {"step": "Co* → Co(s)", "values": "as above"}]}, "by_thermodynamics": {"about": "Each reactant's most favourable overall reaction by itself or with the film, whatever its rate, among the calculated solids and this network's gases, by rev-vdW-DF2's free energy at 300 °C.", "Co(Me-amd)2": {"reaction": "12 CoSi2(s) + Co(Me-amd)2(g) → Si3N4(s) + 13 CoSi(s) + 8 SiC(s) + 9 H2(g)", "electronic energy, and free energy at 200, 300 and 400 °C with each gas at 1 bar, in eV": {"rev-vdW-DF2": [-10.96, -15.92, -16.57, -17.21], "r²SCAN+rVV10": [-11.09, -16.06, -16.7, -17.34], "optB88-vdW": [-11.5, -16.46, -17.11, -17.75], "RPBE": [-7.06, -12.03, -12.67, -13.31]}, "agreement": "The functionals agree on the sign at 300 °C, where they differ by up to 4.44 eV, or 28% of its mean size."}, "SiH2Cl2": {"reaction": "SiH2Cl2(g) → 1/2 Si(s) + 1/2 SiCl4(g) + H2(g)", "electronic energy, and free energy at 200, 300 and 400 °C with each gas at 1 bar, in eV": {"rev-vdW-DF2": [-0.11, -0.29, -0.31, -0.35], "r²SCAN+rVV10": [-0.09, -0.27, -0.3, -0.33], "optB88-vdW": [-0.08, -0.26, -0.29, -0.32], "RPBE": [0.05, -0.13, -0.16, -0.19]}, "agreement": "The functionals agree on the sign at 300 °C, where they differ by up to 0.15 eV, or 57% of its mean size."}}, "decomposition_in_the_gas": {"method": "Single points in Gaussian bases in our DFT code, on PBE0-D3(BJ) structures, for the single steps that a search with the learned potential OrbMol-v2 found likeliest. Saddles have transition-state theory's rates, and bonds that break without one a ceiling, from rejoining at every collision. The rates are for 10 Pa of the vapour in 100 Pa of N2, and are forward ones alone, so less is lost where the products rejoin. Surfaces, chains and routes of several steps aren't counted, and can be far faster. Against 5 measured rates of silanes' and aluminium alkyls' eliminations at high pressure, the rates were off by a mean factor of 18.1 in ωB97M-V, 19.8 in PBE0-D3(BJ) and 86.0 in r²SCAN-D4. As free-energy barriers, in ωB97M-V, 8 differences between them of over 0.2 eV (0.68 on average) were 29% off, and 100% had the right sign. So ωB97M-V missed our pass mark (tenfold, with differences under 50% off and 85% right in sign). No transition metal's rate was checked, nor the slowing at low pressure. These rates aren't in the simulation.", "Co(Me-amd)2": {"fastest_at_400_°C": "Co(Me-amd)2 → CoH(Me-amd) + CH3NC(CH3)NCH2", "log10 of a ceiling on the calculated channels' forward rate per second at 200, 300 and 400 °C": {"ωB97M-V": [-8.4, -3.3, 0.2], "PBE0-D3(BJ)": [-9.8, -4.4, -0.7], "r²SCAN-D4": [-8.3, -3.6, -0.1], "ωB97M(2)": [-9.2, -4.0, -0.3]}}, "SiH2Cl2": {"fastest_at_400_°C": "SiH2Cl2 → SiHCl + HCl", "log10 of the calculated channels' forward rate per second at 200, 300 and 400 °C": {"ωB97M-V": [-18.9, -13.3, -9.4], "PBE0-D3(BJ)": [-17.4, -12.1, -8.4], "r²SCAN-D4": [-18.2, -12.7, -8.9], "ωB97M(2)": [-19.7, -14.0, -10.0], "CCSD(T)": [-19.3, -13.6, -9.7]}}}}, "simulated_growth": {"about": "Simulated every 25 °C. Growth is the metal's atoms a nm² in the last cycle, and counts from 0.15. It's unlimited, as in chemical vapour deposition, if it's over 30 or if a dose of the precursor by itself still deposits over a quarter as much after 200 to 1,900 s of it, on the shared steps, which lack any traps or routes that this cycle's add. That deposit may then still be changing, by tenfold or more. What one reactant deposits otherwise is named at about that share, and etching is a net loss of the metal. Such rates assume an endless supply of gas. Self-limited growth needn't be saturated, since the cycle may clear the residues that stop a reactant by itself. A window is where growth is self-limited, the metal's share of the deposit is within 9 at.% of the film's, the precursor doesn't go on depositing with its residues, and no foreign solid is named. One is named only if it's favoured at the end of every dose (in unlimited growth, of the precursor's), among the elements and the incomplete set of compounds, nearly all binary, that were calculated. The face also has to hold over one atom a nm² of each of its foreign elements, even if only in whole ligands, so a solid may be favoured within a window too. Of several, the one that gains most for each of its atoms is named, though another may be more stable. Wherever growth passed those tests as self-limited, up to five cycles were also run with the precursor's dose 100 times as long, and likewise with that of any co-reactant with Al or Zn. The precursor's part of a deposit is its metal, and that co-reactant's is all the rest. Unless that part was then under 4.5 atoms a nm², or under 7.5 times the usual growth, whole runs followed with the dose 10 and 100 times as long, and one that swings gives its mean. A rise from one length to the next is steep if each usual dose's length adds over 0.15 atoms a nm², and over a quarter of the usual growth. Growth doesn't count as self-limited where that part passes 45 atoms a nm² (80 for the precursor on a metal, with a co-reactant of Si or B, or with one of Al or Zn where the precursor alone deposits under 0.15) with or after a steep rise, even if it then levels off. Where the hundredfold dose gave under 45, but over 13.5 and over 22.5 times the usual growth, a dose 1,000 times as long was run too, which counts only if its own rise is steep. All those runs start from the clean face, which a longer dose can poison sooner, so a rise can be missed. The amounts are given up to 400 °C, and not for the further runs. All four functionals put every checked deposition from a halide, a carbonyl or RuO4 too far uphill, by about half of its enthalpy's mean size, so a lack of growth, or etching, may be false even where they agree.", "doubt": "Any metal from the precursor by itself grows at this compound face's rates, though it would soon cover the face, so such growth may be false. As the precursor lands, a ligand already lets go of much of its hold on the metal, so its binding includes that, and its first barriers aren't those of the whole molecule. Whether a search finds such a form is partly chance, and can make similar precursors' binding differ by over 2 eV. The precursor's carbon has no sink in the model's main runs, so any that stays shuts the face, and limits the growth by assumption. A lack of deposition by the precursor alone, or a window's upper end, is therefore no sign that it's stable. In the other limit, if its carbon can also become graphite with no barrier, which may be too easy, the precursor alone first goes on depositing at 250 °C in rev-vdW-DF2. Only bare C atoms and chains become graphite, so any other fragments can jam the face, and delay that by over 100 K. Each functional takes free Co(Me-amd)2 at its own lowest spin, with 1 unpaired electron in rev-vdW-DF2, but 3 in r²SCAN+rVV10. On the face they all began from rev-vdW-DF2's spin, so one that favours another may bind it too weakly, by up to several tenths of an eV. Near or below the simulated amounts of Cl*, DFT's layers rebuild the face or react, so their saturation is unsure, and a real face may go on reacting.", "rev-vdW-DF2": {"outcomes": {"50 to 200 °C": "no growth of CoSi2, with solid C favoured", "225 to 250 °C": "self-limited growth, off the film's composition, with solid C favoured", "275 to 650 °C": "unlimited growth, off the film's composition, with solid C favoured"}, "°C": [100, 150, 200, 250, 300, 350, 400], "Co in a cycle": [0, 0, 0.083, 1.9, 4.4, 12, 86], "Si in a cycle": [0, 0, 0.068, 1.1, 2.2, 4.2, 10], "Co from the precursor alone, with no sink for its carbon": [0, 0, 0.029, 0.15, 2.5, 12, 87], "Co from the precursor alone, if its residues can form solids, and its carbon graphite, with no barrier": [0, 0, 0.029, 0.15, 2.5, 12, 87], "C left in broken ligands by its first dose": [17, 13, 15, 17, 0.25, 0.011, 0.017], "at_200_°C_where_the_cycles_give_no_growth": {"left_on_each_nm2": {"Cl*": 6.5, "Co(Me-amd)*": 3.0, "Co*": 1.4, "SiN(C(CH3)(NCH3))(CH3)*": 0.58}, "most_limiting_step": "None was confirmed. Making CH3NC(CH2)NCH3* → CH3NCNCH3* + CH2* ten times faster both ways raises the growth a few cycles later from 0.087 to 0.47, the most of 20 tried that pile up no residue, but that gain fades. Over the last 20 of 200 more cycles the mean growth is 0.05 with that haste, and 0.051 without. No other step was followed so long."}}, "r²SCAN+rVV10": {"outcomes": {"50 °C": "no growth of CoSi2", "75 to 150 °C": "no growth of CoSi2, with solid C favoured", "175 to 650 °C": "unlimited growth, off the film's composition, with solid C favoured"}, "°C": [100, 150, 200, 250, 300, 350, 400], "Co in a cycle": [0, 0.048, 2.1, 9.8, 98, 750, 4600], "Si in a cycle": [0, 0, 0.0081, 0.028, 0.077, 0.37, 2.6], "Co from the precursor alone, with no sink for its carbon": [0, 0.029, 2.1, 9.8, 98, 750, 4600], "Co from the precursor alone, if its residues can form solids, and its carbon graphite, with no barrier": [0, 0.029, 2.1, 9.8, 98, 750, 4600], "C left in broken ligands by its first dose": [18, 14, 22, 21, 13, 8.4, 2.2], "at_150_°C_where_the_cycles_give_no_growth": {"left_on_each_nm2": {"SiN(C(CH3)(NCH3))(CH3)*": 3.2, "Co(Me-amd)*": 3.0, "Co*": 2.3, "H*": 0.16}, "most_limiting_step": "Co(Me-amd)* + H* → Co* + HMe-amd*, in the dose and purge of Co(Me-amd)2. Its barrier on the bare face is 0.99 eV. Made ten times faster both ways, it raises the growth a few cycles later from 0.048 to 0.45, the most of 7 tried that pile up no residue. Over the last 20 of 200 more cycles the mean growth is 0.27 with that haste, and 0.046 without. It makes a bare adatom, which real growth may not need."}}, "optB88-vdW": {"outcomes": {"50 °C": "no growth of CoSi2", "75 to 225 °C": "no growth of CoSi2, with solid C favoured", "250 to 275 °C": "self-limited growth, off the film's composition, with solid C favoured", "300 to 650 °C": "unlimited growth, off the film's composition, with solid C favoured"}, "°C": [100, 150, 200, 250, 300, 350, 400], "Co in a cycle": [0, 0, 0.033, 0.42, 2.9, 5.0, 22], "Si in a cycle": [0, 0, 0.0093, 0.21, 1.5, 2.4, 5.8], "Co from the precursor alone, with no sink for its carbon": [0, 0, 0.01, 0.029, 1.1, 4.2, 23], "Co from the precursor alone, if its residues can form solids, and its carbon graphite, with no barrier": [0, 0, 0.01, 0.029, 1.1, 4.2, 23], "still_changing_in_the_last_cycle": "50 and 175 °C", "earlier_cycles_that_did_grow_where_the_last_doesn't,_if_ten_or_more": {"200 °C": 21, "225 °C": 34}, "C left in broken ligands by its first dose": [14, 14, 15, 14, 1.4, 0.0091, 0.017], "at_225_°C_where_the_cycles_give_no_growth": {"left_on_each_nm2": {"Cl*": 8.0, "Co(Me-amd)*": 3.0, "Co*": 2.2, "CH3NCNCH3*": 0.09}, "most_limiting_step": "Cl* + H* → HCl*, in the dose and purge of SiH2Cl2. Its barrier on the bare face is 1.28 eV. Made ten times faster both ways, it raises the growth a few cycles later from 0.068 to 0.25, the most of 17 tried that pile up no residue. Over the last 20 of 200 more cycles the mean growth is 0.83 with that haste, and 0.067 without."}}, "RPBE": {"outcomes": {"50 to 75 °C": "no growth of CoSi2", "100 to 400 °C": "no growth of CoSi2, with solid C favoured", "425 to 450 °C": "self-limited growth, off the film's composition, with solid C favoured", "475 °C": "self-limited growth, off the film's composition, with solid C favoured; the precursor by itself deposits more if its residues can form Co3C (which is unstable to its elements at 300 °C, and so stands for an impure film)", "500 to 625 °C": "self-limited growth, off the film's composition; the precursor by itself deposits more if its residues can form Co3C (which is unstable to its elements at 300 °C, and so stands for an impure film)", "650 °C": "unlimited growth, off the film's composition, with solid C favoured; the precursor by itself deposits more if its residues can form Co3C (which is unstable to its elements at 300 °C, and so stands for an impure film)"}, "°C": [100, 150, 200, 250, 300, 350, 400], "Co in a cycle": [0, 0, 0, 0, 0.0081, 0.034, 0.082], "Si in a cycle": [0, 0, 0, 0, 0.008, 0, 0.041], "Co from the precursor alone, with no sink for its carbon": [0, 0, 0, 0, 0, 0, 0.013], "Co from the precursor alone, if its residues can form solids, and its carbon graphite, with no barrier": [0, 0, 0, 0, 0, 0, 0.019], "still_changing_in_the_last_cycle": "325 °C", "earlier_cycles_that_did_grow_where_the_last_doesn't,_if_ten_or_more": {"400 °C": 29}, "C left in broken ligands by its first dose": [12, 12, 13, 12, 12, 0.32, 0], "at_400_°C_where_the_cycles_give_no_growth": {"left_on_each_nm2": {"Co*": 3.5, "Co(Me-amd)*": 2.5, "CoCl*": 1.4, "C2*": 0.4}, "most_limiting_step": "SiH2Cl2* → SiHCl2* + H*, in the dose and purge of SiH2Cl2. Its barrier on the bare face is 0.36 eV. Made ten times faster both ways, it raises the growth a few cycles later from 0.082 to 0.56, the most of 17 tried that pile up no residue. Over the last 20 of 200 more cycles the mean growth is 0.57 with that haste, and 0.079 without."}}, "rev-vdW-DF2, if every adsorbate crowds every other": {"50 to 100 °C": "no growth of CoSi2", "125 to 225 °C": "no growth of CoSi2, with solid C favoured", "250 °C": "self-limited growth, off the film's composition, with solid C favoured", "275 to 300 °C": "self-limited growth, off the film's composition", "325 to 350 °C": "unlimited growth, off the film's composition, with solid C favoured", "375 to 400 °C": "self-limited growth, off the film's composition", "425 °C": "unlimited growth, off the film's composition, with solid C favoured", "450 °C": "unlimited growth, off the film's composition, with solid C favoured; a dose converts or removes nearly all of the main solid within reach, so the amounts may depend on that assumed depth", "475 to 650 °C": "unlimited growth, off the film's composition, with solid C favoured"}, "rev-vdW-DF2, if a metal atom can join or leave the film with one halogen, as at a kink": {"50 to 200 °C": "no growth of CoSi2, with solid C favoured", "225 to 250 °C": "self-limited growth, off the film's composition, with solid C favoured", "275 to 650 °C": "unlimited growth, off the film's composition, with solid C favoured"}}, "one_simulated_cycle": {"about": "Cycle 86 of rev-vdW-DF2's simulation at 250 °C, on each nm². Only the largest amounts are given.", "doses": [{"dose": "Co(Me-amd)2", "gases_given_off_less_taken_up": {"Co(Me-amd)2(g)": -1.9, "C2H4(g)": 1.2, "CH3NCNCH3(g)": 1.1, "H2(g)": 0.99, "HCN(g)": 0.66, "HCl(g)": 0.42, "HMe-amd(g)": 0.31}, "left_after_its_purge": {"Cl*": 6.9, "Co*": 1.8, "CH3NCNCH3*": 1.4, "Co(Me-amd)*": 1.3, "CoCl*": 0.38, "H*": 0.07}, "change_in_solids": {"CoSi(s)": -0.52, "Co2Si(s)": 0.47}}, {"dose": "SiH2Cl2", "gases_given_off_less_taken_up": {"HCN(g)": 3.9, "H2(g)": 2.9, "C2H4(g)": 1.7, "HCl(g)": 1.7, "SiH2Cl2(g)": -1.1, "CH3NCNCH3(g)": 0.021}, "left_after_its_purge": {"Cl*": 7.4, "Co*": 1.7, "CH3NCNCH3*": 0.81, "CoCl*": 0.3}, "change_in_solids": {"CoSi(s)": 0.73, "Co2Si(s)": 0.37}}]}, "simulated_window_up_to_400_°C": {"rev-vdW-DF2": "none", "r²SCAN+rVV10": "none", "optB88-vdW": "none", "RPBE": "none", "agreement": "No functional has one.", "rev-vdW-DF2, if every adsorbate crowds every other": "none", "rev-vdW-DF2, if a metal atom can join or leave the film with one halogen, as at a kink": "none", "self-limited growth, without the window's other conditions": {"rev-vdW-DF2": "225 to 250 °C", "r²SCAN+rVV10": "none", "optB88-vdW": "250 to 275 °C", "RPBE": "none"}}}